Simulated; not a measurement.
{"formula": "Ca3IrIn3Ge2", "space_group": "P-62m", "property": "electric field gradients and quadrupole couplings", "method": {"name": "r²SCAN", "program": "dft", "known_error": "These runs use's own PAW data, which differ from the ground state's."}, "notes": ["The gradients are for atoms at rest. Vzz is the tensor's principal value of largest size. A coupling is the size of eQVzz/h, for the isotope's tabulated quadrupole moment Q (Stone, IAEA, INDC(NDS)-0833, 2021).", "Spin–orbit coupling is left out, which can move the gradients at and beside Ir and In. In our tests it moved some heavy elements' by next to nothing, and Bi's in Bi₂Se₃ by over half."], "caution": "Some of these results are doubtful; see the notes after them.", "structure": {"cell": {"a": 7.333, "c": 4.397}, "sites": [["Ca", "3f", 0.413, 0, 0], ["Ir", "1a", 0, 0, 0], ["In", "3g", 0.7577, 0, 0.5], ["Ge", "2d", "1/3", "2/3", 0.5]], "relaxed_in": "r²SCAN", "starting_structure": "a calculated one from the Alexandria database"}, "values": {"sites": {"Ca": {"Vzz_1e21_V_per_m2": 0.75, "asymmetry": 0.17, "isotope": "43Ca", "quadrupole_coupling_size_MHz": 0.741, "highest_NQR_line_MHz": 0.158}, "Ir": {"Vzz_1e21_V_per_m2": 6.54, "asymmetry": 0.0, "Vzz_axis": "along c", "isotope": "191Ir", "quadrupole_coupling_size_MHz": 129, "highest_NQR_line_MHz": 64.5}, "In": {"Vzz_1e21_V_per_m2": -9.77, "asymmetry": 0.49, "isotope": "115In", "quadrupole_coupling_size_MHz": 182, "highest_NQR_line_MHz": 29.8}, "Ge": {"Vzz_1e21_V_per_m2": -14.6, "asymmetry": 0.0, "isotope": "73Ge", "quadrupole_coupling_size_MHz": 69.1, "highest_NQR_line_MHz": 11.5}}}, "ground_state": {"method": "r²SCAN", "program": "dft", "energy_above_hull_meV_per_atom": 34, "magnetic_order": "none"}, "notes_on_the_results": {"notes": ["By Löwdin's projections in the DFT code, Ir's d orbitals hold 8.26 electrons, and dxy + dx²−y² − (dxz + dyz)/2 − dz² is +0.14, with z along the axis of Vzz. These counts move charge from anions to cations, so they compare only between sites with like neighbours, and to about 0.03 electron. A positive imbalance makes Vzz more positive, but uneven p orbitals, which aren't counted, often outweigh it.", "The gradient at Ir is less sure than the known error says.", "At Ca, In and Ge, a coarser mesh of k-points may change the gradient by up to a quarter, or by 0.04 × 10²¹ V/m² where it is small."]}, "run_times": {"this_property": ["r²SCAN single point with electric field gradients (9 atoms, 2,299 k-points): 3.3 min on 4 vCPUs (Intel Xeon).", "r²SCAN single point with electric field gradients on a coarser k-mesh as a check (9 atoms, 1,215 k-points): 24 s on 4 vCPUs (Intel Xeon).", "r²SCAN single point (9 atoms, 539 k-points): 32 s on 4 vCPUs (AMD EPYC).", "Together these used 17 vCPU-minutes."]}}